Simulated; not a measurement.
{"formula": "KAg(SO4)2", "space_group": "P-1", "property": "refractive index and optical absorption", "method": {"name": "r²SCAN by independent particles, moved to HSE06's gap, without excitons, local fields, phonons or spin–orbit coupling", "program": "dft", "known_error": "In our tests on 54 crystals with direct gaps over 1.2 eV, it missed the refractive index measured below the gap by 3% on average, while Abbe numbers were about a quarter too high, and absorption near the edge was often only half the measured."}, "notes": ["Local fields, which are strong in a molecule or a molecular ion, would lower the index most along its bonds, and can halve the birefringence.", "The onsets share the error of HSE06's gap. In our one test on a compound with trivalent Cu, Ag or Au, the mixed-valent AgO, HSE06's gap was a few tenths of an eV narrower than the measured one, though it often overstates other metals' gaps between d levels.", "Coordinates of k are in the reciprocal axes of the conventional cell.", "The remaining notes are on the crystal's structure and ground state.", "In our tests on oxides and fluorides of Cu or Ag that is beyond divalent, the gap in r²SCAN was typically 45 to 65% narrower than HSE06's, which may itself be too wide."], "structure": {"cell": {"a": 4.413, "b": 4.926, "c": 8.602, "alpha": 76.87, "beta": 85.49, "gamma": 69.19}, "sites": [["K", "1a", 0, 0, 0], ["Ag", "1b", 0, 0, 0.5], ["S", "2i", 0.4132, 0.3587, 0.2717], ["O", "2i", 0.2138, 0.3062, 0.4192], ["O", "2i", 0.2548, 0.8878, 0.7046], ["O", "2i", 0.2864, 0.3323, 0.1277], ["O", "2i", 0.4357, 0.6467, 0.2673]], "relaxed_in": "r²SCAN", "starting_structure": "a calculated one from the Open Quantum Materials Database"}, "values": {"refractive_index_at_long_wavelengths": 2.17, "electronic_permittivity": 4.7, "refractive_index_at_589_nm": 3.05, "refractive_index_at_589_nm_by_polarisation": {"at 50° from c": 1.64, "at 35° from a": 3.15, "at 43° from b": 3.92}, "birefringence_at_long_wavelengths": 0.865, "birefringence_at_589_nm": 2.278, "abbe_number": null, "onset_of_direct_absorption_at_1_per_μm_eV": 2.18, "onset_above_band_gap_eV": 0.1, "onset_of_direct_absorption_at_10_per_μm_eV": 2.28, "direct_absorption_at_589_nm_per_μm": 0, "efficiency_of_an_ideal_solar_cell_0.5_μm_thick_by_direct_absorption_percent": 17.3}, "ground_state": {"method": "r²SCAN", "program": "dft", "energy_above_hull_meV_per_atom": 23, "magnetic_order": "none"}, "notes_on_the_results": {"notes": ["Every transition is moved up by 0.87 eV, which makes the least direct gap 2.17 eV, as in HSE06. The band gap in HSE06 is 2.07 eV, and without phonons nothing is absorbed between the two.", "The transition across r²SCAN's least direct gap, at the zone-boundary point k = (0.5, 0.5, 0.5), is forbidden or nearly so: its Kane energy 2|p|²/m is under 0.01 eV. No transition at that point up to 3.0 eV higher has a mean Kane energy of 1 eV.", "Some polarisation reaches 1 per μm at 2.17 eV, and at 2.53 eV all of them do, a spread of 0.36 eV. The first polarisation lies at 44° from b and the last at 49° from c, 81° apart.", "Up to 9 eV, the mean ε₂, smoothed by 0.1 eV, has peaks of 15 at 2.7 eV, 2.4 at 4.2 eV, 0.98 at 5.2 eV and 0.22 at 7.8 eV.", "The mean index rises by 1.0792 from 656 to 486 nm, for an Abbe number of 1.9, which doesn't count, since the crystal absorbs at or near those wavelengths.", "Sunlight (AM1.5G) offers 13.0 mA/cm² above the band gap of 2.07 eV, of which a film 500 nm thick on a mirror, with no reflection at its front, absorbs 10.7 by direct transitions. With only the radiative loss of a perfect absorber with that gap, a film's efficiency would be 17.3%.", "In hindsight, the test on AgO probably shows no error of HSE06's."]}, "run_times": {"this_property": ["HSE06 single point with band energies (12 atoms, 90 k-points, bands at 8 k-points): 30 s on 16 vCPUs (Intel Xeon).", "r²SCAN single point with independent-particle optics (12 atoms, 126 k-points, 81 bands, k·p interpolation between the k-points): 60 s on 4 vCPUs (Intel Xeon).", "r²SCAN single point with independent-particle optics (12 atoms, 126 k-points, 1 k-point for the optics, 16 empty bands): 30 s on 4 vCPUs (Intel Xeon).", "Together these used 14 vCPU-minutes."]}}